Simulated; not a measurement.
{"formula": "EuCd2I6", "space_group": "R-3m", "property": "relaxed structure and formation energy", "method": {"name": "r²SCAN+rVV10", "program": "our DFT code", "known_error": "On layered crystals in our tests, it missed measured formation enthalpies by 0.08 eV per atom and volumes by 1.9% on average. Its competing phases and elements may have used any of our builds. Put on one zero, their energies agreed within 0.13 meV per atom in nine of ten, but about one magnetic run in fifty ended in another state."}, "notes": ["A learned potential took the relaxation's first steps, and DFT finished it. No distortion of lower symmetry was looked for, except any that an order of spins or orbitals brings, so the crystal may be unstable against one.", "The values with spin–orbit coupling rest on a further run, with no atom moved and the spins started along c. All the others leave it out. In our tests on six compounds, our DFT code and VASP differed by 0.01 eV per atom on average in the coupling's effect on the formation energy.", "The hull is built from a list of measured and predicted phases of these elements, in the same method. Most of those were relaxed by a learned potential and then loosely by DFT, which in a few left the potential's cell as it was.", "A label such as I1 counts that element's sites, in the structure's order.", "Through its 6 I, Eu shares edges with 6 Eu. Through its 6 I, Cd shares edges with 6 Cd.", "Our list of phases has no other structure of this formula, so none was compared.", "r²SCAN can make the volume of a compound of divalent Eu 5% too small.", "Its two gaps alone don't show whether spin–orbit coupling has inverted the bands.", "With spin–orbit coupling a gap in r²SCAN+rVV10 is usually too narrow, unless the bands are inverted, so it needn't be nearer the real one than the gap without.", "r²SCAN+rVV10 can choose the wrong magnetic order, or give one to a crystal that really has none."], "caution": "Some of these results are doubtful; see the notes after them.", "values": {"formation_energy_eV_per_atom": -1.072, "energy_above_hull_meV_per_atom": 20, "cohesive_energy_eV_per_atom": 2.6, "band_gap_eV": 0.36, "gap_is_direct": false, "least_direct_gap_eV": 0.41, "density_g_per_cm3": 5.52, "volume_Å3_per_atom": 38.06, "magnetic_order": "ferromagnetic", "kind_of_order_is_decided_in_this_method": false, "net_moment_μB_per_formula_unit": 7.0, "formation_energy_with_spin_orbit_eV_per_atom": -1.056, "band_gap_with_spin_orbit_eV": 0.21, "dimensions_of_bonding": 2, "is_polar": false, "nearest_neighbours_Å": {"Cd–I": 3.02, "Eu–I": 3.19}, "neighbours": {"Eu": "6 I at 3.19 Å [EuI₆ octahedron, angles 86 to 94°]", "Cd": "6 I at 3.02 Å [CdI₆ octahedron]", "I1": "3 Cd at 3.02 Å", "I2": "3 Cd at 3.02 Å", "I3": "3 Eu at 3.19 Å"}, "lowest_mixture_of_other_formulas": [{"formula": "CdI2", "space_group": "P6_3mc", "share_of_atoms": 0.667, "formation_energy_eV_per_atom": -0.71, "structure_is_from": "the Materials Project"}, {"formula": "EuI2", "space_group": "Pnma", "share_of_atoms": 0.333, "formation_energy_eV_per_atom": -1.856, "structure_is_from": "the Materials Project"}], "energy_above_that_mixture_meV_per_atom": 20}, "structure": {"cell": {"a": 4.347, "c": 62.801}, "sites": [["Eu", "3a", 0, 0, 0], ["Cd", "6c", 0, 0, 0.4461], ["I", "6c", 0, 0, 0.0861], ["I", "6c", 0, 0, 0.1939], ["I", "6c", 0, 0, 0.302]], "relaxed_in": "r²SCAN+rVV10", "before_relaxation": {"source": "a calculated one, made by putting other elements into a structure from the Materials Project or the Crystallography Open Database and relaxing it with the learned potential PET-OMat", "space_group": "R-3m", "cell": {"a": 4.455, "c": 67.035}, "sites": [["Eu", "3a", 0, 0, 0], ["Cd", "6c", 0, 0, 0.4454], ["I", "6c", 0, 0, 0.087], ["I", "6c", 0, 0, 0.1966], ["I", "6c", 0, 0, 0.3046]]}}, "notes_on_the_results": {"notes": ["The strongest bonds, judged by their lengths, form layers, and the shortest contact between those is I–I at 4.24 Å.", "The formation energy is relative to distorted bcc Eu (antiferromagnetic in r²SCAN+rVV10), hcp Cd and solid I₂.", "The magnetic order is undecided, since the lowest states are too close to rank with confidence.", "The band gap is indirect, from Γ to the zone-boundary point k = (0.5, 0, 0.5). Both edges of the gap belong to the majority spin. The least direct gap within one spin lies at the zone-boundary point k = (0.5, 0, 0.5). r²SCAN puts europium's filled 4f states too high, so the real gap may be much wider than r²SCAN's. Here k is in the reciprocal axes of the conventional cell."]}, "run_times": {"relaxation_and_ground_state": ["Our DFT code, r²SCAN+rVV10 single point, 4 runs (9 atoms, spin-polarised): from 15 s (25 k-points) to 25 s (128 k-points, light settings) on 4 vCPUs (Intel Xeon), summing to 80 s.", "Our DFT code, r²SCAN+rVV10 single point, 7 runs (spin-polarised): from 14 s (18 atoms, 49 k-points, light settings) to 62 s (36 atoms, 32 k-points, light settings) on 16 vCPUs (Intel Xeon), summing to 2.9 min.", "Our DFT code, r²SCAN+rVV10 relaxation, 5 runs (spin-polarised): from 12 s (9 atoms, 64 k-points, 2 steps) to 28 s (18 atoms, 100 k-points, 2 steps) on 16 vCPUs (Intel Xeon), summing to 1.8 min.", "Our DFT code, r²SCAN+rVV10 single point with band energies, 2 runs (9 atoms, 200 k-points, spin-polarised): 10 s (bands at 27 k-points) and 37 s (bands at 58 k-points) on 16 vCPUs.", "Our DFT code, r²SCAN+rVV10 single point with band energies (9 atoms, 49 k-points, bands at 11 k-points, spin-polarised): 21 s on 4 vCPUs (Intel Xeon).", "Our DFT code, r²SCAN+rVV10+SOC single point with band energies, 2 runs (9 atoms, 49 k-points): 19 s (bands at 11 k-points) and 51 s (with a search for the band edges over many further k-points) on 16 vCPUs (Intel Xeon).", "Together these used 1.9 vCPU-hours."]}}